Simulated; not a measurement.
{"formula": "CsAcSnS4", "space_group": "P2_1/m", "property": "relaxed structure and formation energy", "method": {"name": "r²SCAN+rVV10", "program": "dft", "known_error": "On compounds with a large volume per atom in our tests, it missed measured formation enthalpies by 0.06 eV per atom and volumes by 1.7% on average."}, "notes": ["A learned potential took the relaxation's first steps, and DFT finished it. No distortion of lower symmetry was looked for, except any that an order of spins or orbitals brings, so the crystal may be unstable against one.", "The values with spin–orbit coupling rest on a further run, with no atom moved. All the others leave it out.", "The hull is built from a list of measured and predicted phases of these elements, in the same method. Most of those were relaxed by a learned potential and then loosely by DFT, which in a few left the potential's cell as it was.", "A label such as S1 counts that element's sites, in the structure's order.", "The formation energy is relative to bcc Cs, fcc Ac, grey Sn and orthorhombic S₈.", "Our list of phases has no other structure of this formula, so none was compared.", "Actinium has no stable isotope, so this crystal is radioactive.", "The gap in r²SCAN+rVV10 is typically 20 to 30% too narrow, by our tests."], "structure": {"cell": {"a": 7.047, "b": 6.95, "c": 9.47, "beta": 108}, "sites": [["Cs", "2e", 0.2355, 0.25, 0.4381], ["Ac", "2e", 0.2654, 0.25, 0.9456], ["Sn", "2e", 0.7161, 0.25, 0.8199], ["S", "2e", 0.917, 0.25, 0.6614], ["S", "2e", 0.9218, 0.25, 0.0747], ["S", "4f", 0.488, 0.5129, 0.7888]], "relaxed_in": "r²SCAN+rVV10", "before_relaxation": {"source": "a calculated one from the Alexandria database", "space_group": "P2_1/m", "cell": {"a": 7.152, "b": 7.066, "c": 9.696, "beta": 107.04}, "sites": [["Cs", "2e", 0.2295, 0.25, 0.4357], ["Ac", "2e", 0.2688, 0.25, 0.9468], ["Sn", "2e", 0.725, 0.25, 0.828], ["S", "2e", 0.9279, 0.25, 0.672], ["S", "2e", 0.9294, 0.25, 0.0749], ["S", "4f", 0.4973, 0.5102, 0.797]]}}, "values": {"formation_energy_eV_per_atom": -1.542, "energy_above_hull_meV_per_atom": 5, "cohesive_energy_eV_per_atom": 4.45, "band_gap_eV": 2.74, "gap_is_direct": false, "least_direct_gap_eV": 2.81, "density_g_per_cm3": 4.57, "volume_Å3_per_atom": 31.5, "magnetic_order": "none", "formation_energy_with_spin_orbit_eV_per_atom": -1.538, "band_gap_with_spin_orbit_eV": 2.73, "least_direct_gap_with_spin_orbit_eV": 2.81, "dimensions_of_bonding": 3, "is_polar": false, "nearest_neighbours_Å": {"Sn–S": 2.36, "Ac–S": 3.03, "Cs–S": 3.47}, "neighbours": {"Cs": "8 S at 3.47 to 3.73 Å", "Ac": "8 S (6 at 3.03 to 3.07 and 2 at 3.70 Å) and 2 Sn at 3.68 and 3.72 Å [1 more S at 4.40 Å]", "Sn": "4 S (1 at 2.36, 2 at 2.39 and 1 at 2.40 Å) [SnS₄ tetrahedron, angles 100 to 116°]", "S1": "1 Sn at 2.36 Å, 1 Ac at 3.03 Å and 3 Cs (1 at 3.53 and 2 at 3.67 Å)", "S2": "1 Sn at 2.40 Å, 3 Ac (1 at 3.03 and 2 at 3.70 Å) and 1 Cs at 3.47 Å", "S3": "1 Sn at 2.39 Å, 2 Ac at 3.06 and 3.07 Å and 2 Cs at 3.70 and 3.73 Å"}, "lowest_mixture_of_other_formulas": [{"formula": "Ac2SnS5", "space_group": "Pbam", "share_of_atoms": 0.571, "formation_energy_eV_per_atom": -1.837, "structure_is_by_analogy": true}, {"formula": "Cs2SnS3", "space_group": "C2/m", "share_of_atoms": 0.429, "formation_energy_eV_per_atom": -1.16, "structure_is_by_analogy": true}], "energy_above_that_mixture_meV_per_atom": 5}, "notes_on_the_results": {"notes": ["Through its 8 S, Ac shares edges with 4 Ac and 4 Sn, and corners with 2 Ac. Through its 4 S, Sn shares edges with 4 Ac. That count leaves out Cs.", "No moments survive from a start with parallel spins.", "The band gap is indirect, from Γ to the zone-boundary point k = (0.5, 0, 0). The least direct gap lies at Γ. Here k is in the reciprocal axes of the conventional cell."]}, "run_times": {"relaxation_and_ground_state": ["The learned potential PET-MAD, first guess at the structure, which DFT may not use (14 atoms): 16 s on 4 vCPUs (AMD EPYC).", "r²SCAN+rVV10 single point, 2 runs (14 atoms): 46 s (18 k-points) and 2.4 min (24 k-points, spin-polarised) on 4 vCPUs (Intel Xeon).", "r²SCAN+rVV10 single point (14 atoms, 90 k-points): 22 s on 16 vCPUs (Intel Xeon).", "r²SCAN+rVV10 relaxation (14 atoms, 24 k-points, 7 steps): 73 s on 16 vCPUs (AMD EPYC).", "r²SCAN+rVV10 single point with band energies, 2 runs (14 atoms, 24 k-points): 17 s (bands at 76 k-points) and 18 s (bands at 21 k-points) on 16 vCPUs.", "r²SCAN+rVV10+SOC single point with band energies (14 atoms, 18 k-points, bands at 13 k-points): 2.6 min on 16 vCPUs (Intel Xeon).", "Together these used 91 vCPU-minutes."]}}